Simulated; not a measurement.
{"formula": "IrAs2", "space_group": "P2_1/c", "property": "orbital make-up of the electronic states", "method": {"name": "r²SCAN, with Löwdin's projections of the states", "program": "our DFT code", "known_error": "In our tests on 61 crystals, our DFT code and VASP agreed within 0.05 eV on a centre and 1 point on a share nine times in ten, but another choice of orbitals often changes a share by 10 to 60% of itself, and typically moves a centre by 0.1 eV, or by 0.3 for an early metal's d and 0.7 for a metal's p."}, "notes": ["Our DFT code projects the states on free atoms' orbitals, made orthogonal by Löwdin's method, and our own script averages over energy, so counts and shares are approximate.", "A shell's centre is the mean energy of the middle 80% of its filled states, over all its element's atoms, and its marks are the means around their 10% and 90% points. Its count includes its share of the bonds, so a formally empty shell has one too.", "Energies are from the valence-band top, and states are counted down to −12 eV, or −17 for As 4s and As 4p. A shell may have gaps between its marks, so its centre is a mean and needn't be a level. Weight in a distant band can pull a mark far out, and the centre too.", "The shares of the highest filled and the lowest empty state are means over any states that are degenerate with them. Those within 0.3 eV can differ, since a flatter band nearby can outweigh that state.", "The rest of the states lies in shells that aren't named, such as most elements' outer s, or in no orbital, as between the atoms. Most metals' empty p shells aren't projected on, so their neighbours' counts and shares take in part of that weight.", "These states are calculated without spin–orbit coupling, which would split Ir 5d."], "values": {"filled_shells": {"Ir 5d": {"electrons_per_atom": 7.9, "centre_eV": -3.14, "lower_mark_eV": -5.8, "upper_mark_eV": -1.3}, "As 4s": {"electrons_per_atom": 1.7, "centre_eV": -11.14, "lower_mark_eV": -13.2, "upper_mark_eV": -5.8}, "As 4p": {"electrons_per_atom": 3.4, "centre_eV": -3.67, "lower_mark_eV": -7.5, "upper_mark_eV": -0.8}}, "shares_within_0.3_eV_of_the_valence_band_top_percent": {"As 4p": 70, "Ir 5d": 21, "As 4s": 3, "the rest": 6}, "shares_within_0.3_eV_of_the_conduction_band_bottom_percent": {"Ir 5d": 48, "As 4p": 43, "As 4s": 5, "the rest": 4}, "shares_of_the_highest_filled_state_percent": {"As 4p": 59, "Ir 5d": 31, "As 4s": 3, "the rest": 7}, "shares_of_the_lowest_empty_state_percent": {"As 4p": 51, "Ir 5d": 43, "As 4s": 1, "the rest": 5}}, "structure": {"cell": {"a": 6.09, "b": 6.096, "c": 6.189, "beta": 112.88}, "sites": [["Ir", "4e", 0.2275, 0.0004, 0.2086], ["As", "4e", 0.1616, 0.1291, 0.8162], ["As", "4e", 0.3456, 0.6256, 0.1265]], "relaxed_in": "r²SCAN", "starting_structure": "a measured one from the Crystallography Open Database"}, "ground_state": {"method": "r²SCAN", "program": "our DFT code", "energy_above_hull_meV_per_atom": 0, "magnetic_order": "none"}, "notes_on_the_results": {"notes": ["The remaining notes are on the crystal's structure and ground state.", "At its size, the gap in r²SCAN is typically 20 to 40% too narrow, by our tests, and can be under half the real one."]}, "run_times": {"this_property": ["Our DFT code, r²SCAN single point with density of states (12 atoms, 5×5×5 k-mesh, 900-point k-mesh for the density of states): 33 s on 16 vCPUs (AMD EPYC)."]}}